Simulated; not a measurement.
{"formula": "HgCd3O4", "space_group": "Pmn2_1", "property": "Bader charges", "method": {"name": "r²SCAN, with Bader's analysis of the density", "program": "our DFT code", "known_error": "In our tests on over 100 crystals, our DFT code's and VASP's mean charges of an element differed by 0.01 e in the median, and by about 0.3 e at most, in perchlorates, where our DFT code's match a calculation with all the electrons."}, "notes": ["A Bader charge is not an oxidation state: in a salt it's usually smaller, and in an alloy it also counts how the atoms share the space.", "Our own script averages the atoms' charges, and gives any maximum of the density on a bond between two like atoms of a non-metal or metalloid to those atoms.", "Electrons between the atoms, as in an electride, count as an atom's unless the density has a maximum there.", "The values leave out spin–orbit coupling."], "caution": "The crystal's structure or ground state is in some doubt; see the notes after the results.", "structure": {"cell": {"a": 7.36, "b": 6.37, "c": 5.66}, "sites": [["Hg", "2a", 0, 0.1674, 0], ["Cd", "2a", 0, 0.835, 0.4926], ["Cd", "4b", 0.2489, 0.3326, 0.4929], ["O", "2a", 0, 0.1661, 0.589], ["O", "2a", 0, 0.8243, 0.1002], ["O", "4b", 0.2434, 0.6626, 0.6007]], "relaxed_in": "r²SCAN", "starting_structure": "a calculated one from the Alexandria database"}, "values": {"mean_charges_e": {"Hg": 0.92, "Cd": 1.22, "O": -1.15}, "mean_basin_volumes_Å3": {"Hg": 22.1, "Cd": 17.6, "O": 14.5}}, "ground_state": {"method": "r²SCAN", "program": "our DFT code", "energy_above_hull_meV_per_atom": 113, "magnetic_order": "none"}, "notes_on_the_results": {"notes": ["The remaining notes are on the crystal's structure and ground state.", "The ground state's bands, in r²SCAN, touch or overlap only slightly, and that functional can close a real gap."]}, "run_times": {"this_property": ["Our DFT code, r²SCAN single point with Bader charges (16 atoms, 336 k-points): 18 s on 16 vCPUs (AMD EPYC)."]}}